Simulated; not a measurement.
{"formula": "CaTiO3", "space_group": "Pm-3m", "property": "Seebeck coefficient against doping and temperature", "of": {"carriers": "holes"}, "method": {"name": "Boltzmann equation at a constant relaxation time, on r²SCAN's bands with spin–orbit coupling", "program": "The DFT code and BoltzTraP2 26.3.1"}, "notes": ["BoltzTraP2 interpolated the bands from 163 k-points that symmetry leaves distinct, and misses further points near the edges by about 1 meV.", "Each mass is that of one parabolic band with as many holes and the same conductivity or Seebeck coefficient.", "While one sign of carrier conducts, the coefficient depends on how the relaxation time changes with energy, and not on its length. The second set of values has scattering in proportion to the density of states, which in doped crystals missed measurements by more, nearly always falling short, and sometimes had the wrong sign.", "Doping only moves the Fermi level in the static crystal's bands, which is crude at 10²¹ per cm³. Phonon drag and polarons are left out, and whether the crystal can be so doped or so heated isn't calculated.", "The remaining notes are on the crystal's structure and ground state.", "The gap in r²SCAN is typically 20 to 30% too narrow, by our tests."], "caution": "Some of these results are doubtful; see the notes after them.", "values": {"net_doping_per_cm3": [1e+18, 1e+19, 1e+20, 1e+21], "seebeck_coefficient_microvolt_per_K": {"300 K": [709, 511, 316, 142], "600 K": [798, 600, 402, 210], "900 K": [842, 643, 445, 249]}, "seebeck_coefficient_with_scattering_by_density_of_states_microvolt_per_K": {"300 K": [636, 439, 249, 102], "600 K": [754, 556, 360, 182], "900 K": [813, 614, 417, 227]}, "conductivity_over_relaxation_time_1e18_per_ohm_m_s": {"300 K": [0.015, 0.15, 1.5, 15], "600 K": [0.015, 0.15, 1.5, 15], "900 K": [0.015, 0.15, 1.5, 15]}, "fermi_level_below_the_valence_band_top_eV": {"300 K": [-0.14, -0.08, -0.02, 0.07], "600 K": [-0.34, -0.22, -0.1, 0.03], "900 K": [-0.56, -0.39, -0.21, -0.01]}, "conductivity_mass_in_electron_masses": {"300 K": [1.8, 1.8, 1.8, 1.8], "600 K": [1.8, 1.8, 1.8, 1.9], "900 K": [1.9, 1.9, 1.9, 1.9]}, "seebeck_mass_in_electron_masses": {"300 K": [5.3, 5.3, 5.4, 5.7], "600 K": [5.3, 5.3, 5.3, 5.2], "900 K": [4.9, 4.9, 4.9, 4.8]}, "highest_power_factor_over_relaxation_time_1e10_W_per_m_K2_s": {"300 K": 31, "600 K": 67, "900 K": 93}, "doping_at_that_power_factor_per_cm3": {"300 K": 1e+21, "600 K": 1e+21, "900 K": 1e+21}, "seebeck_coefficient_at_that_power_factor_microvolt_per_K": {"300 K": 142, "600 K": 210, "900 K": 249}, "gap_of_these_bands_eV": 2.31}, "structure": {"cell": {"a": 3.852}, "sites": [["Ca", "1a", 0, 0, 0], ["Ti", "1b", 0.5, 0.5, 0.5], ["O", "3c", 0, 0.5, 0.5]], "relaxed_in": "r²SCAN", "starting_structure": "a calculated one from the Materials Project"}, "ground_state": {"method": "r²SCAN", "program": "dft", "energy_above_hull_meV_per_atom": 66, "magnetic_order": "none"}, "notes_on_the_results": {"notes": ["The bands have a gap of 2.31 eV, against a gap of 2.33 eV without spin–orbit coupling.", "Within 0.3 eV of their top, the valence bands have maxima at R (one valley, shared by 2 bands) and at R (one valley, 0.02 eV lower). Valleys with a barrier of under 15 meV between them count as one.", "The highest power factor is sought among the dopings of 10¹⁷ to 10²¹ per cm³ that give the coefficient the carriers' own sign, and leave the Fermi level within 0.5 eV of the gap. At 300, 600 and 900 K it is still rising at one of those limits.", "The remaining notes are on the crystal's structure and ground state.", "The crystal lies 66 meV per atom above another structure of this formula, a measured one (COD 1567488) in space group Pnma."], "on_the_method": {"known_error": "In our only tests with gaps over 1 eV in r²SCAN, on three oxides and TiCoSb, whose gaps reach 2.2 eV, it fell short of all 14 measured coefficients, typically by a third."}}, "run_times": {"this_property": ["r²SCAN+SOC single point with band energies, 2 runs (5 atoms, 256 k-points): 8 s (bands at 40 k-points) and 8 s (bands at 39 k-points) on 4 vCPUs (AMD EPYC).", "r²SCAN+SOC single point with band energies (5 atoms, 256 k-points, bands at 124 k-points): 8 s on 16 vCPUs (AMD EPYC).", "BoltzTraP2, band interpolation and Boltzmann transport (5 atoms, 7 bands, 163 irreducible k-points): 8 s on 4 vCPUs (AMD EPYC).", "BoltzTraP2, band interpolation and search for valleys (5 atoms, 7 bands, 163 irreducible k-points): 4 s on 4 vCPUs (AMD EPYC).", "Together these used 4.0 vCPU-minutes."]}}